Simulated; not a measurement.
{"formula": "BaInGa2", "space_group": "Pnma", "property": "relaxed structure and formation energy", "method": {"name": "r²SCAN", "program": "dft", "known_error": "On alloys and other crystals with few anions or none in our tests, it missed measured formation enthalpies by 0.05 eV per atom and volumes by 1.5% on average. Its competing phases and elements may have used any of our builds. Put on one zero, their energies agreed within 0.13 meV per atom in nine of ten, but about one magnetic run in fifty ended in another state."}, "notes": ["A learned potential took the relaxation's first steps, and DFT finished it. No distortion of lower symmetry was looked for, except any that an order of spins or orbitals brings, so the crystal may be unstable against one.", "The hull is built from a list of measured and predicted phases of these elements, in the same method. Most of those were relaxed by a learned potential and then loosely by DFT, which in a few left the potential's cell as it was.", "The states at the Fermi level are averaged over about 0.1 eV.", "A label such as Ga1 counts that element's sites, in the structure's order.", "The formation energy is relative to bcc Ba, tetragonal In and α-Ga.", "Our list of phases has no other structure of this formula, so none was compared."], "values": {"formation_energy_eV_per_atom": -0.532, "energy_above_hull_meV_per_atom": 32, "cohesive_energy_eV_per_atom": 3.06, "band_gap_eV": 0.0, "states_at_fermi_level_per_eV_per_atom": 0.36, "unenhanced_sommerfeld_coefficient_mJ_per_K2_per_mol_of_atoms": 0.85, "density_g_per_cm3": 6.01, "volume_Å3_per_atom": 27.03, "magnetic_order": "none", "dimensions_of_bonding": 3, "is_polar": false, "nearest_neighbours_Å": {"Ga–Ga": 2.57, "In–Ga": 2.81, "Ba–Ga": 3.48}, "neighbours": {"Ba": "9 Ga at 3.48 to 3.65 Å and 4 In (1 at 3.67, 2 at 3.72 and 1 at 3.92 Å)", "In": "5 Ga (2 at 2.81, 1 at 2.82 and 2 at 2.93 Å), 2 In at 3.57 Å and 4 Ba (1 at 3.67, 2 at 3.72 and 1 at 3.92 Å)", "Ga1": "2 Ga at 2.57 and 2.62 Å, 3 In (1 at 2.82 and 2 at 2.93 Å) and 4 Ba (2 at 3.49 and 2 at 3.61 Å)", "Ga2": "2 Ga at 2.57 and 2.62 Å, 2 In at 2.81 Å and 5 Ba (2 at 3.48, 1 at 3.55 and 2 at 3.65 Å)"}, "lowest_mixture_of_other_formulas": [{"formula": "BaGa4", "space_group": "I4/mmm", "share_of_atoms": 0.625, "formation_energy_eV_per_atom": -0.509, "structure_is_from": "the Materials Project"}, {"formula": "BaIn2", "space_group": "Imma", "share_of_atoms": 0.375, "formation_energy_eV_per_atom": -0.655, "structure_is_from": "the Materials Project"}], "energy_above_that_mixture_meV_per_atom": 32}, "structure": {"cell": {"a": 7.882, "b": 4.547, "c": 12.064}, "sites": [["Ba", "4c", 0.1315, 0.25, 0.1338], ["In", "4c", 0.1461, 0.25, 0.438], ["Ga", "4c", 0.0345, 0.25, 0.6603], ["Ga", "4c", 0.2016, 0.25, 0.8434]], "relaxed_in": "r²SCAN", "before_relaxation": {"source": "a calculated one from the Alexandria database", "space_group": "Pnma", "cell": {"a": 7.914, "b": 4.616, "c": 12.168}, "sites": [["Ba", "4c", 0.135, 0.25, 0.1349], ["In", "4c", 0.1463, 0.25, 0.4391], ["Ga", "4c", 0.0311, 0.25, 0.6612], ["Ga", "4c", 0.1938, 0.25, 0.847]]}}, "notes_on_the_results": {"notes": ["No moments survive from a start with parallel spins."]}, "run_times": {"relaxation_and_ground_state": ["The learned potential PET-MAD, first guess at the structure, which DFT may not use (16 atoms): 14 s on 4 vCPUs (Intel Xeon).", "r²SCAN single point, 2 runs (16 atoms): 31 s (96 k-points, light settings) and 41 s (24 k-points, spin-polarised) on 4 vCPUs (Intel Xeon).", "r²SCAN single point, 2 runs (16 atoms): 11 s (96 k-points, spin-polarised, light settings) and 15 s (210 k-points) on 16 vCPUs.", "r²SCAN relaxation (16 atoms, 96 k-points, 5 steps): 23 s on 16 vCPUs (Intel Xeon).", "r²SCAN single point with band energies (16 atoms, 120 k-points, bands at 102 k-points): 13 s on 16 vCPUs (AMD EPYC).", "Together these used 22 vCPU-minutes."]}}